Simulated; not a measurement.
{"formula": "VW4Ir5", "space_group": "P4/mmm", "property": "orbital make-up of the electronic states", "method": {"name": "r²SCAN, with Löwdin's projections of the states", "program": "our DFT code", "known_error": "In our tests on 61 crystals, our DFT code and VASP agreed within 0.05 eV on a centre and 1 point on a share nine times in ten, but another choice of orbitals often changes a share by 10 to 60% of itself, and typically moves a centre by 0.1 eV, or by 0.3 for an early metal's d and 0.7 for a metal's p."}, "notes": ["Our DFT code projects the states on free atoms' orbitals, made orthogonal by Löwdin's method, and our own script averages over energy, so counts and shares are approximate.", "A shell's centre is the mean energy of the middle 80% of its filled states, over all its element's atoms, and its marks are the means around their 10% and 90% points. Its count includes its share of the bonds, so a formally empty shell has one too.", "Energies are from the Fermi level, and states are counted down to −12 eV, or −17 for V 3d and W 5d. A shell may have gaps between its marks, so its centre is a mean and needn't be a level. Weight in a distant band can pull a mark far out, and the centre too.", "Densities of states are of both spins, and are converged to about 5%, except beside narrow peaks and in dips. Those at the Fermi level are averaged over about 0.1 eV, so beside a steep edge they take in its tail.", "The rest of the states lies in shells that aren't named, such as most elements' outer s, or in no orbital, as between the atoms. Most metals' empty p shells aren't projected on, so their neighbours' counts and shares take in part of that weight.", "These states are calculated without spin–orbit coupling, which would split Ir 5d and W 5d.", "The remaining notes are on the crystal's structure and ground state.", "r²SCAN can give a metal moments that are too large, or that the real one lacks, and can choose the wrong order."], "caution": "The crystal's structure or ground state is in some doubt; see the notes after the results.", "structure": {"cell": {"a": 2.757, "c": 19.276}, "sites": [["V", "1a", 0, 0, 0], ["W", "2g", 0, 0, 0.1956], ["W", "2g", 0, 0, 0.3985], ["Ir", "1d", 0.5, 0.5, 0.5], ["Ir", "2h", 0.5, 0.5, 0.0949], ["Ir", "2h", 0.5, 0.5, 0.297]], "relaxed_in": "r²SCAN", "starting_structure": "a calculated one from the Alexandria database"}, "values": {"filled_shells": {"V 3d": {"electrons_per_atom": 3.8, "centre_eV": -2.09, "lower_mark_eV": -5.1, "upper_mark_eV": -0.3}, "W 5d": {"electrons_per_atom": 4.9, "centre_eV": -3.33, "lower_mark_eV": -6.4, "upper_mark_eV": -0.8}, "Ir 5d": {"electrons_per_atom": 7.9, "centre_eV": -3.7, "lower_mark_eV": -6.1, "upper_mark_eV": -1.2}}, "states_at_the_fermi_level_per_eV_per_atom": 0.48, "mean_states_per_eV_per_atom_in_ranges_from_the_fermi_level": {"−1.5 to 0 eV": 0.83, "−0.3 to 0 eV": 0.57, "0 to 0.3 eV": 0.5, "0 to 1.5 eV": 0.7}, "shares_at_the_fermi_level_percent": {"W 5d": 40, "Ir 5d": 29, "V 3d": 22, "the rest": 9}, "states_at_the_fermi_level_per_eV_per_atom_of_its_element": {"V 3d": 1.07, "W 5d": 0.48, "Ir 5d": 0.28}}, "ground_state": {"method": "r²SCAN", "program": "our DFT code", "energy_above_hull_meV_per_atom": 18, "magnetic_order": "antiferromagnetic"}, "notes_on_the_results": {"notes": ["Within 1.5 eV of the Fermi level the density of states, per eV and atom and averaged over about 0.1 eV, is highest (1.03) at +1.10 eV. Within 1.5 eV of the Fermi level it is lowest (0.38) at +0.45 eV.", "The remaining notes are on the crystal's structure and ground state.", "In its magnetic order, a distortion shifts atoms by up to 0.01 Å, which is averaged out in the structure that is given."]}, "run_times": {"this_property": ["Our DFT code, r²SCAN single point with density of states (40 atoms, 147 k-points, 676-point k-mesh for the density of states, spin-polarised): 12 min on 16 vCPUs (AMD EPYC)."]}}